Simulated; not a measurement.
{"formula": "Sr5Zr3F22", "space_group": "P2_12_12", "property": "surface energy and band edges", "of": {"face": "(0 1 0)", "termination": "F (out of 4 F), with SrZrF at 1.40 Å, 3 F (out of 4 F) at 1.94 Å, 5 F at 2.40 Å, F at 3.36 Å, Sr3Zr at 3.54 Å, F at 3.71 Å, 5 F at 4.67 Å, 4 F at 5.14 Å, SrZrF at 5.67 Å, SrZrF at 6.57 Å, 4 F at 7.09 Å and 5 F at 7.57 Å beneath it as cut"}, "method": {"name": "r²SCAN on a slab, with HSE06 for the band edges that are marked so", "program": "dft", "known_error": "In our tests on ten faces, ionisation energies were on average 0.4 eV off in HSE06 and 0.8 in r²SCAN, and up to 1.1 and 1.7 too low (MgO), and seven faces' affinities 0.3 and 0.4 eV off on average, and up to 0.9 and 1.2; the surface energy is untested."}, "notes": ["The band edges are the crystal's own, and leave out the face's states in the gap.", "The cut isn't flat, but goes round some atoms.", "The cut breaks 7.7 Sr–F (2.35 to 2.47 Å) and 5.1 Zr–F (2.08 to 2.30 Å) bonds per nm², for the two new faces together.", "The slab is bare and stoichiometric. A learned potential (PET-OMat) chose its cut and starting positions, from which r²SCAN relaxed it, with its middle held. A reconstruction may have been missed.", "The remaining notes are on the crystal's structure and ground state.", "The gap of a halide in r²SCAN is typically 25 to 35% too narrow, by our tests."], "caution": "Some of these results are doubtful; see the notes after them.", "structure": {"cell": {"a": 7.643, "b": 10.334, "c": 10.256}, "sites": [["Sr", "2a", 0, 0, 0.0216], ["Sr", "2a", 0, 0, 0.461], ["Sr", "2b", 0, 0.5, 0.9371], ["Sr", "4c", 0.2358, 0.7058, 0.2529], ["Zr", "2b", 0, 0.5, 0.5386], ["Zr", "4c", 0.2463, 0.788, 0.7751], ["F", "4c", 0.0112, 0.7987, 0.8759], ["F", "4c", 0.0281, 0.3425, 0.1237], ["F", "4c", 0.0639, 0.158, 0.2923], ["F", "4c", 0.0672, 0.8471, 0.635], ["F", "4c", 0.088, 0.3895, 0.3702], ["F", "4c", 0.0906, 0.6104, 0.7073], ["F", "4c", 0.2121, 0.3916, 0.6005], ["F", "4c", 0.2139, 0.6069, 0.4735], ["F", "4c", 0.2163, 0.9832, 0.8313], ["F", "4c", 0.2369, 0.8873, 0.1143], ["F", "4c", 0.2409, 0.1541, 0.0737]], "relaxed_in": "r²SCAN", "starting_structure": "a measured one from the Crystallography Open Database", "slab": {"atoms": 120, "thickness_A": 20.7, "surface_cell": {"a": 7.64, "b": 10.26, "gamma": 90.0}}}, "values": {"surface_energy_J_per_m2": 0.61, "ionisation_energy_eV": 9.08, "electron_affinity_eV": 2.82, "ionisation_energy_hse06_eV": 10.2, "electron_affinity_hse06_eV": 2.37, "gap_at_face_eV": 6.04, "filled_surface_states_above_valence_top_eV": 0.22, "tensile_surface_stress_averaged_over_directions_N_per_m": 0.3, "outer_atoms_move_out_from_slab_middle_A": {"F": 0.4}}, "ground_state": {"method": "r²SCAN", "program": "dft", "energy_above_hull_meV_per_atom": 0, "magnetic_order": "none"}, "notes_on_the_results": {"notes": ["Relaxing forms new Zr–F bonds of 2.13 Å in place of severed ones.", "It moves F atoms by up to 2.1 Å, so the values are of a face that has rearranged, and may no longer end as it was cut.", "The gap is wider than any in our tests, so the band edges may be off by more than in those."]}, "run_times": {"this_property": ["The learned potential PET-OMat, first guess at the structure, which DFT may not use (60 atoms): 14 s on 4 vCPUs (AMD EPYC).", "The learned potential PET-OMat, screening and relaxations of candidate slabs, 4 runs: from 2.5 min (at most 128 atoms, 1 face) to 14 min (at most 200 atoms, 5 faces) on 16 vCPUs, summing to 30 min.", "r²SCAN relaxation in a fixed cell, 8 runs (6 k-points, cell with vacuum): from 29 s (60 atoms, 6 steps) to 3.1 min (180 atoms, 5 steps) on 16 vCPUs (AMD EPYC), summing to 13 min.", "r²SCAN single point, 14 runs: from 17 s (60 atoms, 18 k-points) to 2.3 min (180 atoms, 6 k-points, cell with vacuum) on 16 vCPUs (AMD EPYC), summing to 12 min.", "r²SCAN single point (60 atoms, 4 k-points, cell with vacuum): 42 s on 4 vCPUs (AMD EPYC).", "r²SCAN single point with band energies, 5 runs: from 14 s (60 atoms, 12 k-points, bands at 1 k-point) to 7.9 min (180 atoms, 6 k-points, bands at 14 k-points, cell with vacuum) on 16 vCPUs (AMD EPYC), summing to 20 min.", "r²SCAN single point with band energies (60 atoms, 8 k-points, bands at 1 k-point): 25 s on 4 vCPUs (AMD EPYC).", "HSE06 single point (60 atoms, 8 k-points): 35 s on 32 vCPUs (AMD EPYC).", "HSE06 single point, 4 runs (cell with vacuum): from 78 s (60 atoms, 4 k-points) to 2.7 min (120 atoms, 2 k-points) on 16 vCPUs (AMD EPYC), summing to 7.2 min.", "Together these used 22 vCPU-hours.", "These runs were for 4 cuts of its faces together."]}}